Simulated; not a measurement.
{"formula": "CdSbS2Br", "space_group": "C2/m", "property": "surface energy and band edges", "of": {"face": "(1 0 0)", "termination": "Sb, with S at 0.87 Å beneath it as cut"}, "method": {"name": "r²SCAN on a slab, with HSE06 for the band edges that are marked so", "program": "our DFT code", "known_error": "In our tests on ten faces, ionisation energies were on average 0.4 eV off in HSE06 and 0.8 in r²SCAN, and up to 1.1 and 1.7 too low (MgO), and seven faces' affinities 0.3 and 0.4 eV off on average, and up to 0.9 and 1.2; the surface energy is untested."}, "notes": ["The band edges are the crystal's own, and leave out the face's states in the gap.", "Layers, chains or molecules can stay where the learned potential left them, with forces under the limit, so the outer atoms' moves are unsure.", "The cut breaks only long contacts, 10.3 Sb–S (3.00 Å) per nm², for the two new faces together.", "The slab is bare and stoichiometric. A learned potential (PET-OMat) chose its cut and starting positions, from which r²SCAN relaxed it, with its middle held. A reconstruction may have been missed.", "The values leave out spin–orbit coupling.", "The remaining notes are on the crystal's structure and ground state.", "The gap in r²SCAN is typically 20 to 30% too narrow, by our tests."], "structure": {"cell": {"a": 13.068, "b": 3.941, "c": 9.822, "beta": 91.62}, "sites": [["Cd", "2a", 0, 0, 0], ["Cd", "2c", 0, 0, 0.5], ["Sb", "4i", 0.2886, 0, 0.1847], ["S", "4i", 0.0839, 0, 0.7609], ["S", "4i", 0.3548, 0, 0.9505], ["Br", "4i", 0.3662, 0, 0.5741]], "relaxed_in": "r²SCAN", "starting_structure": "a measured one from the Crystallography Open Database", "slab": {"atoms": 30, "thickness_A": 19.6, "surface_cell": {"a": 3.94, "b": 9.82, "gamma": 90.0}}}, "values": {"surface_energy_J_per_m2": 0.25, "ionisation_energy_eV": 5.6, "electron_affinity_eV": 3.74, "ionisation_energy_hse06_eV": 5.88, "electron_affinity_hse06_eV": 3.58, "gap_at_face_eV": 1.07, "empty_surface_states_below_conduction_bottom_eV": 0.8, "tensile_surface_stress_averaged_over_directions_N_per_m": -0.1, "outer_atoms_move_out_from_slab_middle_A": {"Sb": -0.28}}, "ground_state": {"method": "r²SCAN", "program": "our DFT code", "energy_above_hull_meV_per_atom": 0, "magnetic_order": "none"}, "repeats": [{"of": "a slab", "report": ["VASP repeated this slab, with its atoms where our DFT code left them. Its figures, with our DFT code's in brackets, are: surface energy 0.25 J/m² (0.25 J/m²); surface stress -0.1 N/m (-0.1 N/m); ionisation energy 5.60 eV (5.60 eV); electron affinity 3.74 eV (3.74 eV).", "Its runs were for 2 slabs together."]}], "run_times": {"this_property": ["The learned potential PET-OMat, first guess at the structure, which DFT may not use (10 atoms): 11 s on 4 vCPUs (AMD EPYC).", "The learned potential PET-OMat, screening and relaxations of candidate slabs, 3 runs (at most 128 atoms): from 39 s (1 face) to 5.8 min (16 faces) on 16 vCPUs (AMD EPYC), summing to 7.2 min.", "Our DFT code, r²SCAN single point, 5 runs (cell with vacuum): from 9 s (30 atoms, 18 k-points) to 33 s (50 atoms, 12 k-points) on 16 vCPUs (AMD EPYC), summing to 96 s.", "Our DFT code, r²SCAN single point, 8 runs: from 10 s (10 atoms, 54 k-points) to 27 s (20 atoms, 18 k-points, cell with vacuum) on 4 vCPUs (AMD EPYC), summing to 2.4 min.", "Our DFT code, r²SCAN relaxation in a fixed cell, 6 runs (cell with vacuum): from 20 s (30 atoms, 5 k-points, 6 steps) to 33 s (30 atoms, 15 k-points, 4 steps) on 16 vCPUs (AMD EPYC), summing to 2.5 min.", "Our DFT code, r²SCAN single point with band energies, 3 runs (cell with vacuum): from 29 s (30 atoms, 18 k-points, bands at 21 k-points) to 64 s (50 atoms, 12 k-points, bands at 21 k-points) on 16 vCPUs (AMD EPYC), summing to 2.4 min.", "Our DFT code, r²SCAN single point with band energies, 2 runs (10 atoms, bands at 1 k-point): 7 s (36 k-points) and 9 s (48 k-points) on 4 vCPUs (AMD EPYC).", "Our DFT code, HSE06 single point with band energies (10 atoms, 48 k-points, bands at 3 k-points): 43 s on 16 vCPUs (AMD EPYC).", "Our DFT code, HSE06 single point, 3 runs (cell with vacuum): from 37 s (20 atoms, 8 k-points) to 45 s (30 atoms, 4 k-points) on 16 vCPUs (AMD EPYC), summing to 2.1 min.", "Together these used 4.6 vCPU-hours.", "These runs were for 3 cuts of its faces together."]}}